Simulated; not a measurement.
{"material": "amorphous SiO₂/largely crystalline HfO₂ with an oxide layer of 75% Pb and 25% V", "family": "dipole layers between amorphous silica and largely crystalline hafnia", "design": {"dopant": "Pb", "codopant": "V", "share": 25}, "added_cations_1e14_per_cm2": {"Pb": 5.44, "V": 1.81}, "method": "Learned potentials made this structure. NEP89 quenched the two films, and PET-MAD relaxed them, and then, with every mass set to 25 u, melted the middle of the stack at 5000 K, held it at 3200 K for 4.5 ps, cooled it to 1400 K in 9 ps and then to 100 K, and relaxed it. r²SCAN at 500 eV (PAW, Γ point, dipole correction) then relaxed it for up to 12 steps, towards 0.12 eV/Å. Atoms tagged 0 stayed where the potentials put them, and those tagged 2 moved as one body. The undoped stacks' and crystalline oxides' values were calculated beforehand in the DFT code, with the same PAW files. A threshold shift is the vacuum step of a blank, which is the same stack with a layer of HfO₂, less this stack's.", "check_against_measurements": "This method missed its check: for six elements, differences between mean shifts were 0.32 V off, where 0.25 was allowed and predicting no change gives 0.44. That supports a large change's direction, and not its size. The other quantities are unchecked. No measured shift was compared for Pb. No measured shift was compared for V.", "limits": "There is no silicon channel, gate metal or fixed charge, and the layer was put at the interface by hand. The potentials have no explicit long-range electrostatics. PET-MAD's energies favour large dipoles more than r²SCAN's do, so it probably exaggerates differences between layers. The slab's free faces can set its gap. The melt's height is fixed by an assumed volume for each oxide, which the added thickness mostly repeats.", "note": "This is one small glass. Its step scatters from glass to glass by 0.6 to 1.2 V, depending on the layer, so only the mean of many is a prediction. A state's shares are as the DFT code divides it among the atoms, and another division would give other shares.", "zero_of_the_shifts": "The blank only adds HfO₂ to HfO₂, which should shift nothing, yet its vacuum step lies 0.26 ± 0.05 V from that of the stack with no layer, for an unknown cause. So the zero of these shifts is unsure by about that much, and those from the blank were mostly more negative than the measured ones.", "threshold_shift_of_all_cells_V": {"mean": -0.784, "standard_error": 0.07, "cells": 127, "mean_from_the_stack_with_no_layer": -0.523}, "r2SCAN": {"vacuum_step_hafnia_less_silica_eV": -1.375, "slab_gap_eV": 1.778, "highest_filled_state_shares": {"O": 0.72, "Si": 0.01, "Hf": 0.02, "Pb": 0.25, "V": 0.0}, "lowest_empty_state_shares": {"O": 0.25, "Si": 0.0, "Hf": 0.03, "Pb": 0.01, "V": 0.71}, "threshold_shift_V": 0.399, "largest_force_left_eV_per_angstrom": 0.319, "dopants": {"Pb": {"effective_coordination_number": 3.16, "oxygen_bond_angstrom": 2.311, "share_of_its_oxygens_on_Si": 0.25, "share_of_its_oxygens_on_Hf": 0.69}, "V": {"effective_coordination_number": 4.12, "oxygen_bond_angstrom": 1.757, "share_of_its_oxygens_on_Si": 0.1, "share_of_its_oxygens_on_Hf": 0.8}}, "Si_O_Si_bridges": 45, "oxygens_on_one_Si": 6, "O_O_bonds": 0}, "structure_from_the_learned_potentials": {"cell_angstrom": [10.5, 10.5, 30.0], "elements": "O O O O O O Si O Si Si Si O O O O O Si Si Si O O O O O O Si Si Si O O O Si O O O O Si O O O O Si O O O O Si Si O O Si Si O O Si O O O O O Si Si Si Si O O O Si O O O Si O O Hf O O Hf O Hf O O O Hf O Hf O O O O Hf O Hf Hf Hf Hf O O O O O O Hf O O O Hf O Hf O O O O Hf O O Hf Hf O O O Hf O O Hf O Hf O O O Hf Hf O O O Hf Hf O O O O Hf O O Pb O O O V V Pb O Pb O O O O Pb Pb Pb O O O", "tags": "1011100110110100010100100110001000010111100100001000111100111110010101012111221222212211122121112112112221111211222212122112211221112212211122211111111111111111111", "positions_angstrom": [[7.708, 2.662, 9.836], [5.072, 6.774, 6.608], [3.972, 6.529, 10.722], [7.811, 4.278, 11.715], [0.711, 8.269, 12.136], [7.881, 7.636, 6.271], [1.552, 8.604, 6.613], [8.403, 8.471, 10.667], [4.194, 5.101, 9.944], [4.148, 9.952, 6.446], [8.183, 9.903, 11.392], [3.797, 9.105, 12.062], [2.979, 3.093, 6.515], [3.542, 3.886, 10.916], [3.766, 5.393, 8.338], [9.77, 1.144, 8.703], [4.413, 2.364, 6.747], [7.71, 10.277, 14.262], [8.202, 1.289, 9.106], [5.742, 4.538, 9.863], [1.189, 4.68, 8.097], [5.832, 3.13, 6.439], [1.728, 0.159, 12.208], [2.469, 7.542, 7.478], [9.342, 5.638, 5.55], [0.678, 6.7, 11.726], [3.321, 0.157, 11.894], [9.357, 4.074, 5.996], [6.7, 7.83, 8.462], [0.802, 9.751, 7.477], [1.02, 6.544, 10.128], [0.252, 5.694, 8.958], [4.373, 0.968, 5.898], [9.897, 6.681, 7.958], [2.63, 5.498, 6.015], [7.69, 6.178, 10.107], [3.447, 0.871, 8.9], [4.869, 7.007, 13.167], [0.72, 9.754, 9.964], [5.764, 2.766, 11.785], [9.639, 6.182, 12.001], [7.42, 2.819, 6.719], [1.883, 1.278, 8.717], [5.924, 8.121, 10.934], [0.444, 3.66, 5.909], [4.423, 2.023, 8.335], [1.805, 4.212, 6.64], [0.62, 0.262, 8.716], [8.68, 9.102, 14.787], [3.784, 10.035, 8.039], [9.432, 7.019, 6.418], [6.34, 7.835, 6.885], [3.743, 9.497, 15.799], [9.775, 4.724, 9.839], [7.146, 7.67, 10.0], [1.57, 5.902, 12.788], [8.34, 2.939, 5.31], [7.462, 1.465, 7.652], [7.251, 10.029, 12.688], [3.777, 0.561, 10.409], [4.203, 3.068, 12.236], [8.771, 5.345, 10.943], [4.598, 7.674, 11.757], [3.541, 6.37, 7.063], [8.438, 3.956, 7.395], [7.602, 0.196, 10.096], [2.795, 9.296, 5.741], [6.696, 3.536, 10.722], [5.598, 9.187, 6.321], [9.637, 10.435, 11.886], [0.24, 7.899, 5.874], [0.566, 9.762, 11.561], [7.824, 3.083, 22.671], [8.969, 6.547, 19.115], [2.323, 3.169, 20.539], [5.734, 8.852, 17.523], [7.823, 10.084, 22.672], [3.985, 1.329, 23.169], [6.562, 8.46, 20.548], [1.32, 6.578, 24.264], [7.868, 1.331, 24.629], [10.352, 6.58, 22.87], [10.351, 3.08, 22.872], [7.779, 3.159, 20.533], [2.615, 4.829, 24.64], [1.32, 3.078, 24.264], [1.027, 6.546, 18.834], [1.166, 4.898, 20.956], [10.101, 6.609, 15.168], [7.867, 4.83, 24.627], [6.575, 3.078, 24.258], [3.75, 8.23, 21.022], [9.237, 4.829, 23.156], [2.375, 5.443, 17.418], [5.046, 4.729, 19.303], [4.856, 1.362, 19.26], [0.174, 1.329, 24.684], [8.713, 9.974, 19.161], [1.206, 8.312, 20.781], [5.428, 1.328, 24.69], [8.983, 4.842, 21.082], [3.843, 10.014, 19.153], [1.321, 10.078, 24.264], [0.173, 4.83, 24.686], [2.574, 6.582, 22.682], [1.029, 9.892, 18.883], [10.265, 4.954, 19.476], [6.426, 0.439, 20.196], [2.321, 6.64, 20.608], [10.35, 10.078, 22.873], [6.116, 6.484, 19.011], [3.709, 1.345, 21.031], [5.098, 10.078, 22.877], [6.574, 6.577, 24.258], [2.615, 1.332, 24.641], [5.427, 8.327, 24.689], [4.976, 8.196, 19.336], [9.238, 1.329, 23.157], [1.232, 1.5, 20.311], [2.572, 3.083, 22.681], [7.825, 6.582, 22.671], [7.552, 6.627, 20.544], [3.772, 4.86, 20.942], [2.615, 8.331, 24.638], [3.987, 8.328, 23.167], [3.579, 6.591, 18.96], [10.236, 8.364, 19.219], [5.427, 4.828, 24.689], [7.867, 8.33, 24.626], [8.705, 1.252, 21.047], [2.284, 10.119, 20.48], [0.765, 5.2, 14.486], [0.173, 8.327, 24.686], [5.098, 3.078, 22.877], [4.051, 3.908, 13.592], [6.574, 10.077, 24.259], [9.238, 8.328, 23.156], [8.98, 8.398, 21.021], [4.253, 4.775, 17.233], [1.818, 4.179, 15.893], [5.099, 6.578, 22.875], [3.985, 4.828, 23.168], [2.572, 10.085, 22.682], [6.23, 2.939, 19.221], [0.071, 1.481, 18.324], [9.134, 3.299, 19.062], [3.757, 1.517, 12.698], [6.531, 4.824, 20.78], [7.871, 10.127, 20.616], [5.17, 10.045, 16.412], [0.689, 8.634, 15.421], [8.268, 1.251, 14.498], [8.244, 7.408, 16.187], [9.902, 8.396, 17.241], [2.253, 6.758, 15.91], [3.705, 3.011, 19.088], [1.332, 3.922, 18.61], [4.491, 7.052, 15.274], [3.677, 2.939, 15.56], [7.935, 3.363, 14.24], [5.059, 1.07, 17.232], [6.264, 10.086, 15.067], [10.004, 3.821, 14.118]]}, "structure_after_r2SCAN": {"cell_angstrom": [10.5, 10.5, 30.0], "elements": "O O O O O O Si O Si Si Si O O O O O Si Si Si O O O O O O Si Si Si O O O Si O O O O Si O O O O Si O O O O Si Si O O Si Si O O Si O O O O O Si Si Si Si O O O Si O O O Si O O Hf O O Hf O Hf O O O Hf O Hf O O O O Hf O Hf Hf Hf Hf O O O O O O Hf O O O Hf O Hf O O O O Hf O O Hf Hf O O O Hf O O Hf O Hf O O O Hf Hf O O O Hf Hf O O O O Hf O O Pb O O O V V Pb O Pb O O O O Pb Pb Pb O O O", "tags": "1011100110110100010100100110001000010111100100001000111100111110010101012111221222212211122121112112112221111211222212122112211221112212211122211111111111111111111", "positions_angstrom": [[7.69, 2.647, 9.85], [5.072, 6.774, 6.608], [4.018, 6.56, 10.677], [7.816, 4.287, 11.707], [0.767, 8.233, 12.126], [7.881, 7.636, 6.271], [1.552, 8.604, 6.613], [8.483, 8.46, 10.602], [4.21, 5.117, 9.932], [4.148, 9.952, 6.446], [8.235, 9.864, 11.371], [3.872, 9.089, 12.048], [2.979, 3.093, 6.515], [3.547, 3.911, 10.916], [3.766, 5.393, 8.338], [9.77, 1.144, 8.703], [4.413, 2.364, 6.747], [7.826, 9.888, 14.242], [8.202, 1.289, 9.106], [5.748, 4.537, 9.852], [1.189, 4.68, 8.097], [5.832, 3.13, 6.439], [1.778, 0.119, 12.213], [2.469, 7.542, 7.478], [9.342, 5.638, 5.55], [0.714, 6.671, 11.698], [3.366, 0.127, 11.886], [9.357, 4.074, 5.996], [6.7, 7.83, 8.462], [0.802, 9.751, 7.477], [1.043, 6.546, 10.098], [0.252, 5.694, 8.958], [4.373, 0.968, 5.898], [9.897, 6.681, 7.958], [2.63, 5.498, 6.015], [7.71, 6.173, 10.099], [3.447, 0.871, 8.9], [5.106, 6.954, 13.048], [0.748, 9.757, 9.967], [5.767, 2.807, 11.811], [9.671, 6.174, 11.977], [7.42, 2.819, 6.719], [1.883, 1.278, 8.717], [5.987, 8.179, 10.882], [0.444, 3.66, 5.909], [4.423, 2.023, 8.335], [1.805, 4.212, 6.64], [0.62, 0.262, 8.716], [8.782, 8.595, 14.45], [3.784, 10.035, 8.039], [9.432, 7.019, 6.418], [6.34, 7.835, 6.885], [3.799, 8.799, 15.225], [9.788, 4.712, 9.832], [7.2, 7.67, 9.974], [1.627, 5.811, 12.695], [8.34, 2.939, 5.31], [7.462, 1.465, 7.652], [7.292, 9.956, 12.665], [3.793, 0.558, 10.404], [4.198, 3.078, 12.218], [8.787, 5.333, 10.936], [4.69, 7.681, 11.707], [3.541, 6.37, 7.063], [8.438, 3.956, 7.395], [7.632, 0.187, 10.104], [2.795, 9.296, 5.741], [6.704, 3.556, 10.729], [5.598, 9.187, 6.321], [9.678, 10.406, 11.891], [0.24, 7.899, 5.874], [0.608, 9.733, 11.565], [7.472, 2.32, 22.402], [8.657, 5.8, 18.847], [1.985, 2.407, 20.251], [5.404, 8.09, 17.262], [7.471, 9.322, 22.403], [3.633, 0.567, 22.899], [6.244, 7.716, 20.274], [0.968, 5.816, 23.994], [7.515, 0.569, 24.359], [10.0, 5.818, 22.6], [9.999, 2.318, 22.602], [7.471, 2.392, 20.259], [2.262, 4.066, 24.37], [0.968, 2.316, 23.995], [0.708, 5.806, 18.557], [0.822, 4.138, 20.691], [9.968, 5.976, 14.906], [7.515, 4.068, 24.358], [6.222, 2.315, 23.989], [3.413, 7.471, 20.759], [8.885, 4.067, 22.887], [2.102, 4.735, 17.208], [4.744, 3.952, 19.078], [4.524, 0.595, 18.99], [-0.178, 0.566, 24.415], [8.415, 9.235, 18.909], [0.857, 7.552, 20.528], [5.075, 0.565, 24.42], [8.662, 4.083, 20.804], [3.528, 9.243, 18.907], [0.968, 9.315, 23.995], [-0.179, 4.067, 24.416], [2.221, 5.82, 22.413], [0.75, 9.103, 18.592], [9.945, 4.194, 19.194], [6.108, -0.324, 19.908], [1.984, 5.887, 20.357], [9.998, 9.316, 22.604], [5.796, 5.724, 18.777], [3.369, 0.583, 20.756], [4.746, 9.316, 22.607], [6.222, 5.815, 23.988], [2.262, 0.57, 24.372], [5.075, 7.565, 24.42], [4.654, 7.436, 19.068], [8.885, 0.567, 22.887], [0.896, 0.729, 20.04], [2.22, 2.321, 22.412], [7.472, 5.82, 22.402], [7.234, 5.864, 20.272], [3.433, 4.093, 20.685], [2.263, 7.568, 24.369], [3.634, 7.566, 22.898], [3.264, 5.836, 18.724], [9.911, 7.598, 18.959], [5.075, 4.066, 24.42], [7.514, 7.568, 24.357], [8.38, 0.493, 20.776], [1.969, 9.355, 20.216], [0.793, 4.75, 14.206], [-0.179, 7.565, 24.417], [4.746, 2.316, 22.607], [3.966, 3.867, 13.611], [6.222, 9.315, 23.989], [8.886, 7.566, 22.887], [8.642, 7.639, 20.752], [4.004, 4.046, 17.02], [1.627, 3.525, 15.617], [4.746, 5.815, 22.606], [3.633, 4.066, 22.899], [2.22, 9.322, 22.413], [5.91, 2.16, 18.979], [-0.353, 0.627, 18.089], [8.798, 2.563, 18.769], [3.786, 1.513, 12.674], [6.218, 4.055, 20.526], [7.531, 9.346, 20.358], [5.05, 9.337, 16.123], [0.6, 8.036, 15.347], [8.462, 0.792, 14.664], [8.057, 6.868, 15.687], [9.604, 7.71, 16.983], [2.054, 6.083, 15.734], [3.394, 2.251, 18.819], [1.041, 3.187, 18.349], [4.358, 6.137, 14.893], [3.573, 2.387, 15.406], [8.176, 2.881, 14.095], [4.665, 0.305, 16.969], [6.452, 9.593, 15.116], [10.149, 3.341, 13.598]]}, "run_times": ["melt and quench of 2 cells with the learned potential PET-MAD, 64 runs (163 atoms): 3,244 to 5,828 s each on 4 vCPUs (AMD EPYC, Intel Xeon).", "r²SCAN relaxation, 127 runs (163 atoms): 108 to 819 s each on 16 vCPUs (AMD EPYC, Intel Xeon).", "HSE06 single point, 4 runs (163 atoms): 756 to 891 s each on 16 vCPUs (AMD EPYC)."]}